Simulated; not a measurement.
{"formula": "Ba2YTaO6", "space_group": "Fm-3m", "property": "point defect", "of": {"defect": "K on Ba's site"}, "method": {"name": "r²SCAN supercell at one k-point, searched from several starting structures in PBEsol, relaxed in VASP, given its energies by single points in our DFT code, corrected for its size, and set against HSE06's band edges", "program": "VASP 6.6.1 for the supercells' structures, with our DFT code for their energies, our DFT code for the band edges and the permittivity, and pydefect 0.10.1 for the correction", "known_error": "Twenty-four acceptors' levels were 0.26 eV from measured ones on average, and mostly too deep, and localised holes were up to 0.8 eV too deep; formation energies were 0.5 eV off for Schottky and Frenkel pairs, nearly all in halides, and a like calculation of neutral oxygen vacancies was 0.8 eV off. All those tests but the oxygen vacancies' had VASP's energies for the supercells, and not our DFT code's. The cells weren't relaxed again in our DFT code, which would usually change the energies only slightly."}, "notes": ["Charges from +1 to −1 were calculated, in a supercell of 60 atoms whose images lie 10.4 Å apart. There, at one mean-value k-point, away from Γ, VASP relaxed nine defect structures with PBEsol, and then, with r²SCAN, the best at each charge that the defect held. A relaxation stops, often at its first step in the second functional, once it is predicted to gain under 4 meV more in the first or 8 meV in the second, and that gain is counted. One that runs out of steps may have up to 50 meV left. The size correction (after Kumagai and Oba) uses a static permittivity of 44.", "This K has no valence electron left to give once the defect's charge is −1, so at +1 the further holes are on the host's atoms. Only the nearest neighbours are listed, so longer bonds may be left out. In such a compound of Ta, HSE06's gap may be too wide as well as too narrow, and the levels' depths err with it. The edges' error also passes into the formation energies of charged states, and of those with a shallow or localised carrier.", "The remaining notes are on the crystal's structure and ground state.", "In a wide-gap oxide of Ti, V, Nb, Ta, Mo or W, the gap in r²SCAN is typically 0 to 15% below the measured edge of absorption, by our tests."], "caution": "Some of these results are doubtful; see the notes after them.", "values": {"host_band_gap_eV": 4.96, "stable_charges": [1, 0, -1], "transition_levels": [{"charges": "+1/0", "above_valence_band_eV": null, "below_conduction_band_eV": null}, {"charges": "0/-1", "above_valence_band_eV": null, "below_conduction_band_eV": null}], "formation_energy_with_fermi_level_at_valence_band_top_eV": {"+1": 0.84, "0": null, "-1": 1.89}, "formation_energy_with_fermi_level_in_mid_gap_eV": -0.59, "growth_for_these_energies": {"favours_the_defect": "most", "chemical_potentials_from_elements_at_0_K_eV": {"K": -1.91, "Ba": -5.29}, "in_equilibrium_with": ["O₂ gas at 1000 K and 1 bar", "solid Y₂O₃ from the Materials Project", "solid K₃TaO₄ (structure by analogy)", "solid K₂BaTa₂O₇ from OQMD"]}, "unpaired_electrons": {"+1": 0, "0": 1, "-1": 0}}, "structure": {"cell": {"a": 8.458}, "sites": [["Ba", "8c", 0.25, 0.25, 0.25], ["Y", "4a", 0, 0, 0], ["Ta", "4b", 0.5, 0.5, 0.5], ["O", "24e", 0.2643, 0, 0]], "relaxed_in": "r²SCAN", "starting_structure": "a calculated one from the Materials Project"}, "ground_state": {"method": "r²SCAN", "program": "our DFT code", "energy_above_hull_meV_per_atom": 0, "magnetic_order": "none"}, "notes_on_the_results": {"notes": ["The perfect crystal gains by a distortion that a defect or a carrier set off in another calculation, so it is probably unstable at 0 K, and these numbers are for the undistorted form.", "Aligned by the mean electrostatic potential, HSE06's valence-band top lies 0.72 eV below r²SCAN's, and its conduction-band bottom 0.28 eV above r²SCAN's, whose gap is 3.96 eV with the supercell's settings. These values leave out spin–orbit coupling, which narrows the ground state's gap by 0.07 eV. Unless it is said below, a deep level stays put while those edges move, so its depth changes by that edge's shift.", "The formation energies and levels are from single points in our DFT code with r²SCAN, at the same k-point, on the structures that VASP relaxed: the perfect cell's and the defect's at charges of +1 and −1, and also as the trapped hole distorts it. The elements' energies are our DFT code's too, as the chemical potentials are. The structures, the spins, the orbitals that decide which states count and the relaxation that follows a capture are VASP's. So are r²SCAN's own gap and band edges above, and the energy by which the perfect crystal traps a carrier, which therefore compares only roughly with the energies here.", "The charges' crossing (+1/−1) lies 0.52 eV above the valence-band top.", "At a charge of −1, it has 12 O at 3.04 to 3.08 Å, 4 Y at 3.63 Å and 4 Ta at 3.66 Å, where Ba had 12 O at 2.99 Å, 4 Y at 3.66 Å and 4 Ta at 3.66 Å. At a charge of +1, it has 12 O at 2.69 to 3.24 Å, where Ba had 12 O at 2.99 Å, and 2 O atoms have moved 0.7 to 0.8 Å towards the defect's site, and two O have formed a bond of 1.52 Å. At a charge of 0 the defect has the localised hole. It is shared by two O, which close from 2.80 to 2.40 Å and hold 47% and 35% of its orbital.", "The following capture's numbers are only for information, and aren't settled, since the energy of one of its two charges isn't. At a charge of 0 the defect can capture an electron from the conduction-band bottom, which frees 4.29 eV. The atoms then move, by 4.2 amu^½ Å in mass-weighted distance, and give 1.27 eV to phonons, so the emission peaks at 3.01 eV. Of that relaxation, 0.39 eV is the correction for the cell's size, mostly for the ions' polarisation beyond it. The motion and its forces are only those within the cell. By the forces that set off that motion, the phonons' mean energy is 52 meV, and so the Huang–Rhys factor is 24. That makes the band 0.61 eV wide at half its height in the cold, and 0.69 eV at 300 K. The two states' parabolas cross 1.8 eV up, which is the classical barrier to capture without light. Any error in HSE06's gap passes into these energies.", "A hole traps itself beside it by 0.60 eV, and in the perfect crystal by 0.47 eV, both by VASP, so the defect hardly binds it, and the energy and levels at a charge of 0 aren't counted.", "These numbers aren't settled, and are only for information. With the Fermi level at the valence-band top, the formation energy came out at 1.22 eV at a charge of 0. A localised carrier's energy is from an orbital of the distorted cell without it, and moves with its band edge from r²SCAN to HSE06. Counted from the valence-band top, the runs put the level (+1/0) at 0.37 eV and the level (0/−1) at 0.67 eV.", "O₂ is taken as no richer than at 1000 K and 1 bar, and all else is at 0 K. With the Fermi level less than 3.07 eV below the conduction-band bottom its energy is below zero, so it would form until it had pushed the Fermi level back.", "Another form of this crystal is 1 meV per atom lower, so this one may be unstable to a distortion that this supercell can't hold."]}, "run_times": {"this_property": ["Our DFT code, HSE06 single point (10 atoms, 4×4×4 k-mesh): 15 s on 16 vCPUs (AMD EPYC).", "Our DFT code, r²SCAN single point with band energies (10 atoms, 5×5×5 k-mesh, bands at 4 k-points): 6 s on 4 vCPUs (AMD EPYC).", "Our DFT code, r²SCAN DFPT Γ-point phonons, permittivity and Born charges with their ground state (10 atoms, 4×4×4 k-mesh, further k-points of its own for the field's response): 40 s on 4 vCPUs (Intel Xeon).", "pydefect, finite-size charge corrections, 16 runs: 2 to 3 s each on 4 vCPUs, summing to 35 s.", "Our DFT code, r²SCAN single point, 4 runs (60 atoms, 1 k-point): from 12 s (charged cell) to 39 s on 4 vCPUs (Intel Xeon), summing to 78 s.", "Our DFT code, r²SCAN single point with band energies (10 atoms, 5×5×5 k-mesh, bands at 16 k-points): 16 s on 4 vCPUs (Intel Xeon).", "Its runs, timed or not, include those on the perfect crystal, and any on an element, but not those behind its hull of competing phases."]}}